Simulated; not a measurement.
{"formula": "SrAg2As2", "space_group": "P4/nmm", "property": "Bader charges", "method": {"name": "r²SCAN, with Bader's analysis of the density", "program": "our DFT code", "known_error": "In our tests on over 100 crystals, our DFT code's and VASP's mean charges of an element differed by 0.01 e in the median, and by about 0.3 e at most, in perchlorates, where our DFT code's match a calculation with all the electrons."}, "notes": ["Sites are numbered by element in the order of the structure's list, and are given only where an element's atoms differ by 0.05 e or more.", "A Bader charge is not an oxidation state: in a salt it's usually smaller, and in an alloy it also counts how the atoms share the space.", "Our own script averages the atoms' charges, and gives any maximum of the density on a bond between two like atoms of a non-metal or metalloid to those atoms.", "Electrons between the atoms, as in an electride, count as an atom's unless the density has a maximum there."], "caution": "The crystal's structure or ground state is in some doubt; see the notes after the results.", "values": {"mean_charges_e": {"Sr": 1.47, "Ag": -0.08, "As": -0.65}, "charges_of_unlike_sites_e": {"Ag1": 0.0, "Ag2": -0.16, "As1": -0.43, "As2": -0.87}, "mean_basin_volumes_Å3": {"Sr": 19.6, "Ag": 20.7, "As": 25.1}}, "structure": {"origin_choice": 2, "cell": {"a": 4.449, "c": 11.242}, "sites": [["Sr", "2c", 0.25, 0.25, 0.2452], ["Ag", "2a", 0.75, 0.25, 0], ["Ag", "2c", 0.25, 0.25, 0.6335], ["As", "2b", 0.75, 0.25, 0.5], ["As", "2c", 0.25, 0.25, 0.8604]], "relaxed_in": "r²SCAN", "starting_structure": "a calculated one from the Open Quantum Materials Database"}, "ground_state": {"method": "r²SCAN", "program": "our DFT code", "energy_above_hull_meV_per_atom": 70, "magnetic_order": "none"}, "notes_on_the_results": {"notes": ["The remaining notes are on the crystal's structure and ground state.", "Another structure of this formula, one built by analogy with a form of BaAg₂As₂, in space group I4/mmm, lies 29 meV per atom below the crystal."]}, "run_times": {"this_property": ["Our DFT code, r²SCAN single point with Bader charges (10 atoms, 384 k-points): 31 s on 4 vCPUs (Intel Xeon)."]}}